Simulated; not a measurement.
{"material": "amorphous SiO₂/largely crystalline HfO₂ with an oxide layer of 75% Pr and 25% Gd", "family": "dipole layers between amorphous silica and largely crystalline hafnia", "design": {"dopant": "Pr", "codopant": "Gd", "share": 25}, "added_cations_1e14_per_cm2": {"Gd": 1.81, "Pr": 5.44}, "method": "Learned potentials made this structure. NEP89 quenched the two films, and PET-MAD relaxed them, and then, with every mass set to 25 u, melted the middle of the stack at 5000 K, held it at 3200 K for 4.5 ps, cooled it to 1400 K in 9 ps and then to 100 K, and relaxed it. r²SCAN in VASP at 420 eV (PAW, Γ point, dipole correction) then relaxed it for up to 12 steps, towards 0.12 eV/Å. Atoms tagged 0 stayed where the potentials put them, and those tagged 2 moved as one body. A threshold shift is the vacuum step of a blank, which is the same stack with a layer of HfO₂, less this stack's. The learned potential is poor for open 4f shells, so it melted Y in place of Gd, and only the DFT relaxation tells the two apart. There Gd is trivalent, with its 4f electrons held in the core, so their levels are left out of the gap. The learned potential is poor for open 4f shells, so it melted La in place of Pr, and only the DFT relaxation tells the two apart. There Pr is trivalent, with its 4f electrons held in the core, so their levels are left out of the gap. Our DFT code has no PAW file of Eu, Gd or Yb with 4f in the core, so VASP calculated these cells. The undoped ones are our DFT code's.", "check_against_measurements": "This method missed its check: for six elements, differences between mean shifts were 0.32 V off, where 0.25 was allowed and predicting no change gives 0.44. That supports a large change's direction, and not its size. The other quantities are unchecked. Measured with Gd alone, in other stacks: about −0.35 V from a cap of unknown dose, though +0.11 V without the gate's silicon overlayer (Caraveo-Frescas et al., Applied Physics Letters, 2012). No measured shift was compared for Pr.", "limits": "There is no silicon channel, gate metal or fixed charge, and the layer was put at the interface by hand. The potentials have no explicit long-range electrostatics. PET-MAD's energies favour large dipoles more than r²SCAN's do, so it probably exaggerates differences between layers. The slab's free faces can set its gap. The melt's height is fixed by an assumed volume for each oxide, which the added thickness mostly repeats.", "note": "This is one small glass. Its step scatters from glass to glass by 0.6 to 1.2 V, depending on the layer, so only the mean of many is a prediction. A state's shares are of its weight inside VASP's PAW spheres, and another division would give other shares.", "caution": "Some of these results are doubtful; see the notes after them.", "zero_of_the_shifts": "The blank only adds HfO₂ to HfO₂, which should shift nothing, yet its vacuum step lies 0.26 ± 0.05 V from that of the stack with no layer, for an unknown cause. So the zero of these shifts is unsure by about that much, and those from the blank were mostly more negative than the measured ones.", "threshold_shift_of_all_cells_V": {"mean": -0.551, "standard_error": 0.065, "cells": 128, "mean_from_the_stack_with_no_layer": -0.287}, "r2SCAN": {"vacuum_step_hafnia_less_silica_eV": -0.351, "slab_gap_eV": 4.192, "highest_filled_state_shares": {"O": 0.92, "Si": 0.0, "Hf": 0.05, "Pr": 0.02, "Gd": 0.0}, "lowest_empty_state_shares": {"O": 0.35, "Si": 0.11, "Hf": 0.13, "Pr": 0.1, "Gd": 0.3}, "threshold_shift_V": -1.648, "largest_force_left_eV_per_angstrom": 0.15, "dopants": {"Gd": {"effective_coordination_number": 4.78, "oxygen_bond_angstrom": 2.253, "share_of_its_oxygens_on_Si": 0.89, "share_of_its_oxygens_on_Hf": 0.11}, "Pr": {"effective_coordination_number": 5.37, "oxygen_bond_angstrom": 2.417, "share_of_its_oxygens_on_Si": 0.42, "share_of_its_oxygens_on_Hf": 0.69}}, "Si_O_Si_bridges": 39, "oxygens_on_one_Si": 18, "O_O_bonds": 0}, "HSE06_on_that_structure": {"slab_gap_eV": 5.153}, "structure_from_the_learned_potentials": {"cell_angstrom": [10.5, 10.5, 29.0], "elements": "O O O O Si O O Si O O O Si O O Si O O Si O O O O O O O O O O Si O Si O Si O O Si O Si O O O O Si O Si O O Si O O Si Si Si O O Si O O O O O Si Si O Si Si O Si Si Si O O O O O O O O O O O Hf Hf O Hf Hf O O O O O O O O O O O O O Hf O Hf O Hf O O O Hf O O O O Hf O O O O O Hf O Hf O Hf Hf Hf Hf Hf Hf Hf Hf O O O Hf Hf O O Hf O O O Hf O Hf O O O O Pr O Gd Pr Pr O O Gd Pr Pr O O O O O Pr", "tags": "10111101010011110011001101001001100010001001010101010111000000010100100111211111222121211122212122222212121112221111221211211111212212222222111211111111111111111111", "positions_angstrom": [[1.332, 1.957, 9.695], [8.316, 8.392, 5.219], [3.838, 7.366, 14.134], [0.18, 0.055, 11.954], [3.483, 9.812, 11.596], [4.279, 4.06, 13.377], [6.318, 6.711, 5.041], [4.39, 7.267, 12.633], [1.421, 1.264, 5.295], [5.219, 2.017, 9.554], [6.534, 1.057, 5.72], [5.37, 5.598, 5.732], [0.906, 9.881, 9.435], [4.302, 5.184, 9.495], [7.643, 10.137, 10.779], [10.42, 1.362, 14.973], [9.181, 1.003, 5.361], [1.27, 0.757, 8.592], [5.568, 6.179, 12.408], [9.026, 8.023, 14.276], [0.269, 9.429, 5.495], [5.67, 9.144, 5.527], [6.806, 4.652, 14.203], [2.911, 7.048, 9.185], [2.613, 5.385, 7.336], [10.097, 5.362, 12.138], [7.86, 4.992, 7.897], [8.038, 2.604, 7.077], [5.763, 4.66, 12.962], [3.978, 0.631, 5.496], [2.709, 4.539, 5.951], [9.153, 6.206, 9.78], [3.014, 5.867, 10.38], [3.137, 3.019, 6.249], [5.168, 0.045, 7.793], [8.206, 8.943, 8.12], [8.126, 1.166, 10.664], [0.126, 0.5, 5.878], [1.202, 4.577, 5.359], [2.591, 0.856, 7.665], [3.224, 0.605, 12.563], [9.595, 8.329, 7.541], [6.825, 8.054, 5.802], [3.177, 6.515, 11.814], [2.78, 1.459, 6.164], [3.675, 0.018, 10.119], [8.992, 4.563, 5.557], [9.469, 6.637, 11.326], [10.44, 6.802, 5.567], [6.12, 10.111, 10.216], [10.389, 5.257, 6.04], [0.69, 9.348, 10.961], [3.793, 6.082, 8.176], [10.386, 7.964, 11.163], [9.242, 3.634, 9.653], [7.82, 8.253, 13.233], [3.939, 5.173, 5.064], [8.042, 10.459, 7.554], [7.034, 8.044, 7.431], [0.086, 0.824, 7.491], [4.993, 6.322, 7.133], [9.786, 8.22, 5.926], [7.77, 4.099, 6.547], [8.326, 9.074, 9.715], [9.235, 4.966, 8.766], [5.046, 0.42, 9.346], [6.305, 4.276, 5.889], [5.329, 0.082, 6.17], [9.985, 2.369, 16.116], [7.97, 1.132, 6.442], [10.423, 5.112, 7.674], [2.14, 8.953, 11.558], [7.24, 6.981, 19.558], [10.251, 3.593, 20.023], [5.828, 7.045, 23.905], [9.923, 7.063, 20.389], [6.415, 8.131, 14.024], [3.733, 3.625, 16.417], [4.78, 10.434, 20.239], [4.684, 6.886, 20.284], [8.59, 1.793, 22.143], [1.87, 8.79, 23.531], [4.456, 0.041, 22.432], [9.896, 0.097, 20.335], [9.704, 3.543, 22.432], [6.111, 5.284, 19.885], [5.868, 5.288, 21.949], [4.173, 9.498, 15.865], [8.11, 7.006, 12.15], [7.302, 9.981, 19.258], [8.27, 7.039, 23.958], [3.018, 0.041, 23.956], [3.341, 5.292, 22.144], [3.894, 6.69, 16.42], [0.577, 7.043, 23.903], [5.128, 5.227, 18.177], [5.828, 3.541, 23.907], [0.62, 8.789, 21.946], [3.018, 3.541, 23.959], [1.87, 5.291, 23.531], [8.269, 0.04, 23.956], [7.122, 8.79, 23.533], [1.692, 10.376, 19.317], [1.87, 1.789, 23.532], [1.923, 7.33, 19.837], [0.618, 5.292, 21.945], [7.512, 3.9, 19.155], [0.454, 8.833, 19.68], [4.808, 3.655, 20.299], [3.341, 1.792, 22.143], [8.592, 8.79, 22.142], [8.59, 5.292, 22.141], [8.47, 7.198, 17.98], [1.68, 9.72, 14.652], [7.106, 7.9, 16.783], [2.228, 8.358, 17.504], [8.269, 3.542, 23.959], [5.868, 1.783, 21.95], [3.467, 6.943, 18.448], [0.618, 1.782, 21.947], [3.765, 3.528, 18.466], [8.388, 2.712, 16.429], [7.121, 1.789, 23.534], [5.977, 8.747, 19.843], [5.401, 8.005, 15.776], [0.815, 5.62, 19.885], [0.642, 1.605, 19.674], [1.189, 0.713, 13.521], [4.455, 3.542, 22.436], [9.192, 3.974, 18.072], [3.018, 7.04, 23.957], [5.869, 8.789, 21.949], [2.426, 2.233, 19.031], [9.706, 0.042, 22.43], [7.121, 5.291, 23.534], [3.341, 8.791, 22.142], [0.578, 3.543, 23.901], [4.456, 7.043, 22.433], [5.828, 0.042, 23.905], [0.577, 0.041, 23.903], [8.157, 5.371, 16.854], [2.36, 8.106, 15.522], [9.851, 8.561, 18.095], [9.706, 7.042, 22.43], [6.146, 3.67, 11.71], [1.139, 6.538, 15.1], [7.791, 9.587, 12.283], [10.133, 5.698, 18.271], [2.449, 4.614, 14.916], [4.63, 8.738, 11.974], [7.164, 2.897, 10.012], [3.577, 0.022, 17.966], [3.662, 2.713, 11.435], [1.578, 2.694, 12.899], [4.826, 8.499, 18.232], [0.39, 3.362, 11.134], [6.234, 3.863, 16.325], [6.65, 1.549, 19.721], [2.055, 4.592, 10.582], [5.217, 2.076, 17.977], [10.32, 2.087, 17.778], [0.134, 3.86, 15.895], [2.435, 5.099, 18.716], [9.382, 5.856, 14.62]]}, "structure_after_r2SCAN": {"cell_angstrom": [10.5, 10.5, 29.0], "elements": "O O O O Si O O Si O O O Si O O Si O O Si O O O O O O O O O O Si O Si O Si O O Si O Si O O O O Si O Si O O Si O O Si Si Si O O Si O O O O O Si Si O Si Si O Si Si Si O O O O O O O O O O O Hf Hf O Hf Hf O O O O O O O O O O O O O Hf O Hf O Hf O O O Hf O O O O Hf O O O O O Hf O Hf O Hf Hf Hf Hf Hf Hf Hf Hf O O O Hf Hf O O Hf O O O Hf O Hf O O O O Pr O Gd Pr Pr O O Gd Pr Pr O O O O O Pr", "tags": "10111101010011110011001101001001100010001001010101010111000000010100100111211111222121211122212122222212121112221111221211211111212212222222111211111111111111111111", "positions_angstrom": [[1.381, 1.937, 9.698], [8.316, 8.392, 5.219], [4.164, 7.425, 14.006], [0.411, -0.019, 11.904], [3.746, 9.795, 11.536], [4.452, 4.09, 13.114], [6.318, 6.711, 5.041], [4.656, 7.251, 12.502], [1.421, 1.264, 5.295], [5.074, 2.225, 9.299], [6.534, 1.057, 5.72], [5.37, 5.598, 5.732], [1.033, 9.84, 9.38], [4.285, 5.158, 9.479], [7.944, 10.332, 10.789], [10.7, 1.199, 14.767], [9.181, 1.003, 5.361], [1.27, 0.757, 8.592], [5.813, 6.162, 12.213], [9.391, 8.125, 14.072], [0.269, 9.429, 5.495], [5.67, 9.144, 5.527], [7.036, 4.565, 13.946], [2.903, 7.039, 9.19], [2.613, 5.385, 7.336], [10.178, 5.364, 12.076], [7.86, 4.992, 7.897], [8.038, 2.604, 7.077], [5.972, 4.624, 12.738], [3.978, 0.631, 5.496], [2.709, 4.539, 5.951], [9.198, 6.237, 9.728], [3.027, 5.855, 10.388], [3.137, 3.019, 6.249], [5.168, 0.045, 7.793], [8.206, 8.943, 8.12], [8.721, 1.242, 10.7], [0.126, 0.5, 5.878], [1.202, 4.577, 5.359], [2.591, 0.856, 7.665], [3.514, 0.607, 12.47], [9.595, 8.329, 7.541], [6.825, 8.054, 5.802], [3.361, 6.518, 11.786], [2.78, 1.459, 6.164], [3.901, -0.046, 10.052], [8.992, 4.563, 5.557], [9.603, 6.654, 11.243], [10.44, 6.802, 5.567], [6.461, 10.863, 10.193], [10.389, 5.257, 6.04], [0.92, 9.289, 10.909], [3.793, 6.082, 8.176], [10.632, 7.896, 11.039], [9.272, 3.639, 9.63], [8.094, 8.341, 13.147], [3.939, 5.173, 5.064], [8.042, 10.459, 7.554], [7.034, 8.044, 7.431], [0.086, 0.824, 7.491], [4.993, 6.322, 7.133], [9.786, 8.22, 5.926], [7.77, 4.099, 6.547], [8.277, 9.125, 9.714], [9.235, 4.966, 8.766], [5.115, 0.624, 9.27], [6.305, 4.276, 5.889], [5.329, 0.082, 6.17], [10.337, 2.235, 15.894], [7.97, 1.132, 6.442], [10.423, 5.112, 7.674], [2.387, 8.951, 11.498], [7.806, 6.949, 19.263], [10.809, 3.589, 19.674], [6.443, 7.021, 23.503], [10.489, 7.06, 19.966], [6.72, 8.145, 13.944], [4.232, 3.622, 16.109], [5.399, 10.415, 19.857], [5.276, 6.868, 19.93], [9.205, 1.77, 21.741], [2.485, 8.767, 23.13], [5.072, 0.018, 22.03], [10.482, 0.043, 19.933], [10.319, 3.52, 22.03], [6.687, 5.251, 19.516], [6.484, 5.264, 21.547], [4.54, 9.512, 15.686], [8.276, 7.149, 12.011], [7.882, 9.958, 18.846], [8.885, 7.016, 23.556], [3.633, 0.017, 23.554], [3.956, 5.268, 21.742], [4.264, 6.71, 16.247], [1.192, 7.02, 23.502], [5.676, 5.2, 17.832], [6.443, 3.517, 23.505], [1.235, 8.766, 21.544], [3.633, 3.517, 23.557], [2.485, 5.267, 23.129], [8.884, 0.017, 23.554], [7.737, 8.766, 23.131], [2.326, 10.394, 19.141], [2.485, 1.765, 23.13], [2.496, 7.234, 19.638], [1.233, 5.268, 21.543], [8.055, 3.86, 18.843], [1.126, 8.781, 19.229], [5.37, 3.627, 19.924], [3.956, 1.769, 21.741], [9.207, 8.767, 21.74], [9.205, 5.268, 21.74], [9.045, 7.192, 17.706], [2.028, 9.642, 14.524], [7.599, 7.835, 16.58], [2.643, 8.373, 17.439], [8.884, 3.519, 23.557], [6.483, 1.759, 21.548], [3.987, 6.925, 18.261], [1.233, 1.759, 21.546], [4.286, 3.513, 18.128], [8.772, 2.614, 16.241], [7.736, 1.766, 23.132], [6.602, 8.721, 19.46], [5.786, 8.024, 15.711], [1.345, 5.572, 19.523], [1.197, 1.558, 19.363], [1.524, 0.609, 13.398], [5.07, 3.519, 22.034], [9.732, 3.95, 17.755], [3.633, 7.017, 23.555], [6.484, 8.765, 21.547], [2.917, 2.217, 18.551], [10.322, 0.018, 22.028], [7.736, 5.267, 23.132], [3.956, 8.768, 21.74], [1.193, 3.519, 23.499], [5.071, 7.019, 22.031], [6.443, 0.019, 23.503], [1.192, 0.018, 23.502], [8.659, 5.339, 16.56], [2.735, 8.068, 15.42], [10.409, 8.556, 17.705], [10.322, 7.018, 22.028], [6.319, 3.604, 11.502], [1.521, 6.507, 14.969], [7.954, 9.73, 12.266], [10.692, 5.661, 17.884], [2.737, 4.501, 14.731], [4.918, 8.714, 11.798], [7.271, 2.66, 9.869], [4.152, 0.065, 17.762], [3.734, 2.802, 11.28], [1.802, 2.646, 12.854], [5.374, 8.459, 17.896], [0.351, 3.206, 11.184], [6.723, 3.823, 16.088], [7.208, 1.536, 19.325], [2.072, 4.577, 10.649], [5.727, 2.046, 17.631], [10.768, 2.001, 17.512], [0.497, 3.732, 15.635], [2.986, 5.076, 18.42], [9.81, 5.958, 14.474]]}, "notes_on_the_results": {"known_limit": "Where our DFT code holds a lanthanide's 4f shell in the core, it uses pslibrary's PAW files with an added f projector. That projector was set by agreement with VASP, so a repeat in VASP isn't wholly independent. "}, "run_times": ["melt and quench of 2 cells with the learned potential PET-MAD, 64 runs (164 atoms): 1,934 to 5,823 s each on 4 vCPUs (AMD EPYC, Intel Xeon).", "r²SCAN relaxation in VASP, 128 runs (164 atoms): 898 to 4,539 s each on 16 vCPUs (AMD EPYC, Intel Xeon).", "HSE06 single point in VASP, 4 runs (164 atoms): 1,324 to 2,390 s each on 16 vCPUs (AMD EPYC, Intel Xeon)."]}